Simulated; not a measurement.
{"formula": "FePd14Zn", "space_group": "Amm2", "property": "magnetic ground state among collinear orders", "method": {"name": "r²SCAN", "program": "dft", "known_error": "On metals of V to Ni other than oxides and halides in our tests, it told rightly whether a magnet has a net moment or is an antiferromagnet in 82 of 96, made strong magnets' net moments 14% too large on average, and gave moments to 13 of 22 that have no magnetic order. Its competing phases and elements may have used any of our builds. Put on one zero, their energies agreed within 0.13 meV per atom in nine of ten, but about one magnetic run in fifty ended in another state."}, "notes": ["The moments are spins alone, and a site's is that within a sphere whose radius is about 0.4 of its atom's shortest bond.", "A label such as Pd1 counts that element's sites, in the structure's order.", "Moments that are too large can reverse the polarisation's sign, as they do in iron.", "r²SCAN puts the magnetic metals Cr, Fe and Co too low in energy beside many of their compounds, so one that has been made can seem unstable, most of all where that element is among its competing phases.", "In our tests r²SCAN made most magnetic metals' net moments too large, a few by over half. A weak moment can be several times too large, and even a large one may not be real."], "caution": "Some of these results are doubtful; see the notes after them.", "values": {"magnetic_order": "ferromagnetic", "kind_of_order_is_decided_in_this_method": true, "net_moment_μB_per_formula_unit": 7.4, "magnetisation_T": 0.37, "site_moments_μB": {"Fe": 3.55, "Pd1": 0.32, "Pd2": 0.25, "Pd3": 0.3, "Pd4": 0.28, "Pd5": 0.28, "Pd6": 0.36, "Pd7": 0.28}, "spin_polarisation_at_fermi_level_percent": -65, "list_of_orders": [{"order": "parallel spins", "energy_meV_per_magnetic_atom": 0}, {"order": "spins opposed in none of the Fe–Fe pairs at 5.49 Å and half at 8.95 Å", "energy_meV_per_magnetic_atom": 42}, {"order": "spins opposed in all of the Fe–Fe pairs at 5.49 Å and all at 8.95 Å", "energy_meV_per_magnetic_atom": 77}, {"order": "spins opposed in none of the Fe–Fe pairs at 5.49 Å and all at 8.95 Å", "energy_meV_per_magnetic_atom": 85}]}, "structure": {"cell": {"a": 8.951, "b": 5.573, "c": 9.454}, "sites": [["Fe", "2a", 0, 0, 0], ["Pd", "2b", 0.5, 0, 0.1592], ["Pd", "2b", 0.5, 0, 0.6583], ["Pd", "4c", 0.2475, 0, 0.8312], ["Pd", "4c", 0.2494, 0, 0.3314], ["Pd", "4d", 0, 0.2495, 0.2598], ["Pd", "4e", 0.5, 0.2497, 0.9103], ["Pd", "8f", 0.2369, 0.2489, 0.0784], ["Zn", "2a", 0, 0, 0.5043]], "relaxed_in": "r²SCAN", "starting_structure": "a calculated one from the Alexandria database"}, "ground_state": {"method": "r²SCAN", "program": "dft", "energy_above_hull_meV_per_atom": 42}, "notes_on_the_results": {"notes": ["By their coarse meshes of k-points, the list's energies can be several meV off.", "The polarisation is averaged over about 0.1 eV, and is negative since it favours the minority spin.", "This is the lowest state found from nine collinear starts. The list's distances and energies, per Fe, are from rougher runs with fewer k-points, on the structure relaxed from parallel spins. With the two compared states relaxed and with the full k-points, the best other state of short period (spins opposed in all of the pairs at 5.49 Å and all at 8.95 Å) lies 78 meV per Fe higher. An order that turns over less often, as with two layers up and two down, or unevenly, as with one spin in four, lies closer to parallel spins, at +42 meV per Fe in the rougher runs, but isn't counted as the best other state. The list leaves out further states, from +87 up."]}}